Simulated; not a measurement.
{"formula": "HfZrGe2O8", "space_group": "I-4m2", "property": "Seebeck coefficient against doping and temperature", "of": {"carriers": "holes"}, "method": {"name": "Boltzmann equation at a constant relaxation time, on r²SCAN's bands with spin–orbit coupling", "program": "The DFT code and BoltzTraP2 26.3.1", "known_error": "In our only tests with gaps over 1 eV in r²SCAN, on three oxides and TiCoSb, whose gaps reach 2.2 eV, it fell short of all 14 measured coefficients, typically by a third."}, "notes": ["BoltzTraP2 interpolated the bands from 115 k-points that symmetry leaves distinct, and misses further points near the edges by about 2 meV.", "Each mass is that of one parabolic band with as many holes and the same conductivity or Seebeck coefficient.", "The values without an axis are for grains of all orientations side by side.", "While one sign of carrier conducts, the coefficient depends on how the relaxation time changes with energy, and not on its length. The second set of values has scattering in proportion to the density of states, which in doped crystals missed measurements by more, nearly always falling short, and sometimes had the wrong sign.", "Doping only moves the Fermi level in the static crystal's bands, which is crude at 10²¹ per cm³. Phonon drag and polarons are left out, and whether the crystal can be so doped or so heated isn't calculated.", "The remaining notes are on the crystal's structure and ground state.", "The gap in r²SCAN is typically 20 to 30% too narrow, by our tests."], "caution": "Some of these results are doubtful; see the notes after them.", "structure": {"cell": {"a": 6.692, "c": 6.266}, "sites": [["Hf", "2a", 0, 0, 0], ["Zr", "2c", 0, 0.5, 0.25], ["Ge", "2b", 0, 0, 0.5], ["Ge", "2d", 0, 0.5, 0.75], ["O", "8i", 0.1867, 0, 0.6937], ["O", "8i", 0.3117, 0, 0.0579]], "relaxed_in": "r²SCAN", "starting_structure": "a calculated one from the Alexandria database"}, "values": {"net_doping_per_cm3": [1e+18, 1e+19, 1e+20, 1e+21], "seebeck_coefficient_microvolt_per_K": {"300 K": [700, 502, 310, 148], "600 K": [808, 610, 413, 224], "900 K": [858, 660, 462, 266]}, "seebeck_coefficient_with_scattering_by_density_of_states_microvolt_per_K": {"300 K": [613, 415, 222, 80], "600 K": [724, 526, 330, 152], "900 K": [788, 589, 392, 202]}, "seebeck_coefficient_by_axis_microvolt_per_K": {"a": {"300 K": [693, 495, 303, 144], "600 K": [802, 604, 406, 218], "900 K": [850, 652, 454, 259]}, "c": {"300 K": [735, 537, 342, 164], "600 K": [835, 637, 439, 246], "900 K": [884, 686, 488, 292]}}, "conductivity_over_relaxation_time_1e18_per_ohm_m_s": {"300 K": [0.011, 0.11, 1.1, 11], "600 K": [0.0098, 0.098, 0.98, 9.5], "900 K": [0.0084, 0.084, 0.84, 8.1]}, "conductivity_over_relaxation_time_by_axis_1e18_per_ohm_m_s": {"a": {"300 K": [0.014, 0.14, 1.4, 13], "600 K": [0.012, 0.12, 1.2, 11], "900 K": [0.0098, 0.098, 0.98, 9.4]}, "c": {"300 K": [0.005, 0.05, 0.52, 6.0], "600 K": [0.0057, 0.057, 0.58, 5.9], "900 K": [0.0056, 0.056, 0.56, 5.6]}}, "fermi_level_below_the_valence_band_top_eV": {"300 K": [-0.14, -0.08, -0.02, 0.07], "600 K": [-0.35, -0.23, -0.11, 0.03], "900 K": [-0.58, -0.4, -0.22, -0.04]}, "conductivity_mass_in_electron_masses": {"300 K": [2.6, 2.6, 2.6, 2.6], "600 K": [2.9, 2.9, 2.9, 3.0], "900 K": [3.3, 3.3, 3.4, 3.5]}, "seebeck_mass_in_electron_masses": {"300 K": [4.9, 5.0, 5.1, 6.0], "600 K": [5.7, 5.7, 5.8, 5.9], "900 K": [5.6, 5.6, 5.6, 5.6]}, "highest_power_factor_over_relaxation_time_1e10_W_per_m_K2_s": {"300 K": 23, "600 K": 47, "900 K": 58}, "doping_at_that_power_factor_per_cm3": {"300 K": 1e+21, "600 K": 1e+21, "900 K": 1e+21}, "seebeck_coefficient_at_that_power_factor_microvolt_per_K": {"300 K": 148, "600 K": 224, "900 K": 266}, "gap_of_these_bands_eV": 5.1}, "ground_state": {"method": "r²SCAN", "program": "dft", "energy_above_hull_meV_per_atom": 21, "magnetic_order": "none"}, "notes_on_the_results": {"notes": ["The bands have a gap of 5.10 eV, against a gap of 5.10 eV without spin–orbit coupling.", "Within 0.3 eV of their top, the valence bands have maxima at Γ (one valley), at the zone-boundary point k = (0.5, 0, 0.5) (4 valleys, 0.06 eV lower), at Γ (one valley, 0.13 eV lower) and at Γ (one valley, 0.19 eV lower). Here k is in the reciprocal axes of the conventional cell. Valleys with a barrier of under 15 meV between them count as one.", "The highest power factor is sought among the dopings of 10¹⁷ to 10²¹ per cm³ that give the coefficient the carriers' own sign, and leave the Fermi level within 0.5 eV of the gap. At 300, 600 and 900 K it is still rising at one of those limits."]}, "run_times": {"this_property": ["r²SCAN+SOC single point with band energies, 3 runs (12 atoms, 4×4×4 k-mesh): from 16 s (bands at 16 k-points) to 34 s (bands at 95 k-points) on 16 vCPUs (Intel Xeon), summing to 73 s.", "BoltzTraP2, band interpolation and Boltzmann transport (12 atoms, 24 bands, 115 irreducible k-points): 10 s on 4 vCPUs (AMD EPYC).", "BoltzTraP2, band interpolation and search for valleys (12 atoms, 24 bands, 115 irreducible k-points): 4 s on 4 vCPUs (AMD EPYC).", "Together these used 20 vCPU-minutes."]}}